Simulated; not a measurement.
{"formula": "Na2Sr3CeO6", "space_group": "C2/m", "property": "refractive index and optical absorption", "method": {"name": "r²SCAN by independent particles, moved to HSE06's gap, without excitons, local fields, phonons or spin–orbit coupling", "program": "dft", "known_error": "In our tests on 54 crystals with direct gaps over 1.2 eV, it missed the refractive index measured below the gap by 3% on average, while Abbe numbers were about a quarter too high, and absorption near the edge was often only half the measured."}, "notes": ["r²SCAN misplaces the f levels of Ce, so the transitions from or to them are unreliable.", "The onsets share the error of HSE06's gap. In our three tests on gaps that end in an empty f level, HSE06 without spin–orbit coupling lay 0 to 1.1 eV above the measured optical gap.", "Coordinates of k are in the reciprocal axes of the conventional cell.", "The remaining notes are on the crystal's structure and ground state.", "The gap in r²SCAN is typically 20 to 30% too narrow, by our tests."], "caution": "Some of these results are doubtful; see the notes after them.", "values": {"refractive_index_at_long_wavelengths": 1.84, "electronic_permittivity": 3.4, "refractive_index_at_589_nm": 1.88, "refractive_index_at_589_nm_by_polarisation": {"along b": 1.86, "nearly perpendicular to the bc plane": 1.87, "at 4° from c": 1.91}, "birefringence_at_long_wavelengths": 0.037, "birefringence_at_589_nm": 0.043, "abbe_number": 29, "onset_of_direct_absorption_at_1_per_μm_eV": 4.54, "onset_above_band_gap_eV": 0.33, "onset_of_direct_absorption_at_10_per_μm_eV": 4.6, "direct_absorption_at_589_nm_per_μm": 0, "efficiency_of_an_ideal_solar_cell_0.5_μm_thick_by_direct_absorption_percent": 0.0}, "structure": {"cell": {"a": 6.152, "b": 10.628, "c": 6.085, "beta": 109.36}, "sites": [["Na", "4g", 0, 0.1654, 0], ["Sr", "2c", 0, 0, 0.5], ["Sr", "4h", 0, 0.3259, 0.5], ["Ce", "2b", 0, 0.5, 0], ["O", "4i", 0.2822, 0, 0.2408], ["O", "8j", 0.232, 0.3488, 0.2409]], "relaxed_in": "r²SCAN", "starting_structure": "a calculated one from the Alexandria database"}, "ground_state": {"method": "r²SCAN", "program": "dft", "energy_above_hull_meV_per_atom": 24, "magnetic_order": "none"}, "notes_on_the_results": {"notes": ["Every transition is moved up by 1.65 eV, which makes the least direct gap 4.23 eV, as in HSE06. The band gap in HSE06 is 4.21 eV, and without phonons nothing is absorbed between the two.", "The transition across r²SCAN's least direct gap, at the zone-boundary point k = (0.5, 0.5, −0.5), is forbidden or nearly so: its Kane energy 2|p|²/m is under 0.01 eV. No transition at that point up to 3.0 eV higher has a mean Kane energy of 1 eV.", "Direct absorption that is under 1 per μm, but can still matter in a thick piece, begins at the least direct gap of 4.23 eV.", "Some polarisation reaches 1 per μm at 4.45 eV, and at 4.56 eV all of them do, a spread of 0.10 eV. The first polarisation lies along b and the last at 44° from a, 90° apart. In between, the strongest absorption falls back to 0.86 per μm, at 4.50 eV.", "Up to 11 eV, the mean ε₂, smoothed by 0.1 eV, has peaks of 2.1 at 5.1 eV, 2.6 at 6.2 eV and 3.6 at 9.6 eV.", "Spin–orbit coupling, which is left out, narrows the band gap by 0.10 eV, and may move the onsets by as much."]}, "run_times": {"this_property": ["HSE06 single point with band energies (12 atoms, 60 k-points, bands at 4 k-points): 2.0 min on 16 vCPUs (Intel Xeon).", "r²SCAN single point with independent-particle optics (12 atoms, 100 k-points, 115 bands, k·p interpolation between the k-points): 71 s on 4 vCPUs (Intel Xeon).", "r²SCAN single point with independent-particle optics (12 atoms, 100 k-points, 1 k-point for the optics, 48 empty bands): 27 s on 4 vCPUs (Intel Xeon).", "Together these used 38 vCPU-minutes."]}}